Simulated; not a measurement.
{"formula": "Pb4FeSb3O13", "space_group": "R3m", "property": "magnetic ordering temperature, exchange couplings and magnons", "method": {"name": "r²SCAN+U (U = 2.5 eV on Fe) fit to collinear orders' energies, with a classical Monte Carlo", "program": "The DFT code and UppASD 6.0.2", "known_error": "On oxides and fluorides with a U it was mostly too low, and came within a quarter of the measured ordering temperature for 7 of 9 in our first test but only 1 of 11 in a second, where it gave 0.1 to 2 times the measured one, and it was far too high for a ferromagnetic iodide."}, "notes": ["These values belong to the calculated collinear order, which may well not be the real one, and another order would have others.", "The couplings are from the energies of collinear orders, with the relaxed crystal held. 6 runs were made, in cells of up to 42 atoms. The k-meshes have 18 to 25 points.", "The Curie–Weiss temperature is much rougher than an ordering temperature, and can have the wrong sign where couplings compete.", "A coupling's neighbours are the number of such pairs that an atom of its first site has, on average.", "With the same couplings, quantum spins S would have mean-field and Curie–Weiss temperatures (S + 1)/S times as large as these classical ones.", "With a U the couplings and magnons may still be too strong. Classical spins order too low, which can hide that in the temperature.", "The values leave out spin–orbit coupling.", "The remaining notes are on the crystal's structure and ground state.", "In our tests on oxides, the gap in r²SCAN with a U missed measured ones by 0.5 eV on average, and was about as often too wide as too narrow.", "With spin–orbit coupling a gap in r²SCAN+U is usually too narrow, so it needn't be nearer the real one than the gap without.", "r²SCAN+U can choose the wrong magnetic order, or give one to a crystal that really has none."], "caution": "Some of these results are doubtful; see the notes after them.", "values": {"neel_temperature_K": null, "mean_field_temperature_K": null, "curie_weiss_temperature_K": -17, "model_keeps_the_order": null, "magnon_bandwidth_meV": null, "mean_spins_with_what_they_induce_μB": {"Fe": 5.0}, "chief_couplings": [{"pair": "Fe–Fe", "distance_Å": 7.41, "neighbours": 6, "spins": "67% opposed", "J_meV": -0.22}, {"pair": "Fe–Fe", "distance_Å": 7.46, "neighbours": 6, "spins": "67% opposed", "J_meV": -0.53}]}, "structure": {"cell": {"a": 7.457, "c": 18.097}, "sites": [["Pb", "3a", 0, 0, 0], ["Pb", "9b", 0.1649, 0.8351, 0.8365], ["Fe", "3a", 0, 0, 0.5014], ["Sb", "9b", 0.1662, 0.8338, 0.3359], ["O", "3a", 0, 0, 0.1256], ["O", "9b", 0.132, 0.868, 0.4409], ["O", "9b", 0.132, 0.868, 0.6919], ["O", "9b", 0.1986, 0.8014, 0.2301], ["O", "9b", 0.2027, 0.7973, 0.981]], "relaxed_in": "r²SCAN+U (U = 2.5 eV on Fe)", "starting_structure": "a calculated one from the Alexandria database"}, "ground_state": {"method": "r²SCAN+U", "program": "dft", "energy_above_hull_meV_per_atom": 0, "magnetic_order": "antiferromagnetic"}, "notes_on_the_results": {"notes": ["They are fitted to E = −Σ J e·e over pairs of unit vectors, so a positive J favours parallel spins. There are 2 couplings, out to 7.5 Å, which take in those of longer bonds. The fit misses the energies by 0.16 meV per spin, where those energies span 3.0 meV per spin. So large a misfit could hide weak couplings that matter, so the results are rough.", "All of one atom's couplings add up to: Fe +1.49 meV. In such a sum each counts as positive where it favours this order. In the model, parallel spins lie 3.0 meV per spin above this order, with the structure held.", "Cooled in UppASD, the model ends in a spiral or canted state, 0.09 meV per spin below this order. That gain is 11.1% of the cooled state's energy. In that state the Fe–Fe pairs at 7.46 Å that are parallel in this order have a mean cosine of 0.00, and the Fe–Fe pairs at 7.46 Å that are opposed in this order have a mean cosine of −0.71. The gain is under twice what the fit misses its own energies by, so it doesn't show which state is really lower.", "In a classical Monte Carlo (UppASD) the cooled state orders at 2.2 K, against 6.5 K in mean field. Since that state isn't the collinear order that was calculated, neither of its temperatures is given as a value. In one direction the order has next to no stiffness, so the Monte Carlo's figure depends much on the shape of the sample that was simulated, and isn't given as a value.", "The remaining notes are on the crystal's structure and ground state.", "The ground state's band edges weren't searched for again with spin–orbit coupling, so its gap with that may be too wide."]}, "run_times": {"this_property": ["r²SCAN+U single point, 6 runs (42 atoms, spin-polarised): from 12 s (25 k-points) to 35 s (18 k-points) on 16 vCPUs (Intel Xeon), summing to 2.1 min.", "UppASD, classical Heisenberg Monte Carlo temperature scan with the model's ground state (2 spins and 12 couplings per cell, supercells of some thousands of spins): 33 s on 16 vCPUs (AMD EPYC).", "Together these used 43 vCPU-minutes."]}}